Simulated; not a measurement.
{"formula": "V2WCr", "space_group": "Immm", "property": "Bader charges", "method": {"name": "r²SCAN, with Bader's analysis of the density", "program": "our DFT code", "known_error": "In our tests on over 100 crystals, our DFT code's and VASP's mean charges of an element differed by 0.01 e in the median, and by about 0.3 e at most, in perchlorates, where our DFT code's match a calculation with all the electrons."}, "notes": ["A Bader charge is not an oxidation state: in a salt it's usually smaller, and in an alloy it also counts how the atoms share the space.", "Our own script averages the atoms' charges, and gives any maximum of the density on a bond between two like atoms of a non-metal or metalloid to those atoms.", "Electrons between the atoms, as in an electride, count as an atom's unless the density has a maximum there.", "The values leave out spin–orbit coupling.", "The remaining notes are on the crystal's structure and ground state.", "r²SCAN puts the magnetic metals Cr, Fe and Co too low in energy beside many of their compounds, so one that has been made can seem unstable, most of all where that element is among its competing phases."], "values": {"mean_charges_e": {"V": 0.52, "W": -0.9, "Cr": -0.14}, "mean_basin_volumes_Å3": {"V": 11.1, "W": 18.9, "Cr": 12.4}}, "structure": {"cell": {"a": 2.985, "b": 4.283, "c": 8.367}, "sites": [["V", "4i", 0, 0, 0.2573], ["W", "2b", 0, 0.5, 0.5], ["Cr", "2d", 0.5, 0, 0.5]], "relaxed_in": "r²SCAN", "starting_structure": "a calculated one, made by putting other elements into a structure from the Materials Project or the Crystallography Open Database and relaxing it with the learned potential PET-OMat"}, "ground_state": {"method": "r²SCAN", "program": "our DFT code", "energy_above_hull_meV_per_atom": 54, "magnetic_order": "none"}, "run_times": {"this_property": ["Our DFT code, r²SCAN single point with Bader charges (4 atoms, 3,840 k-points): 36 s on 4 vCPUs (AMD EPYC)."]}}